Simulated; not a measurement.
{"formula": "BaNb4O11", "space_group": "P6_322", "property": "Pockels effect", "method": {"name": "r²SCAN perturbation theory for χ⁽²⁾, the Raman tensors, the Born charges and the vibrations at Γ, in a clamped cell at 0 K and at low optical frequency", "program": "The DFT code, with our own scripts for combining those by Veithen, Gonze and Ghosez's formula", "known_error": "The error of these figures isn't known, since our tests against measurement counted no such run."}, "notes": ["The remaining notes are on the crystal's structure and ground state.", "In a wide-gap oxide of Ti, V, Nb, Ta, Mo or W, the gap in r²SCAN is typically 0 to 15% below the measured edge of absorption, by our tests."], "caution": "The crystal's structure or ground state is in some doubt; see the notes after the results.", "structure": {"cell": {"a": 6.335, "c": 12.458}, "sites": [["Ba", "2c", "1/3", "2/3", 0.25], ["Nb", "2d", "1/3", "2/3", 0.75], ["Nb", "6g", 0.6474, 0, 0], ["O", "4f", "1/3", "2/3", 0.0329], ["O", "6g", 0.2405, 0, 0], ["O", "12i", 0.0716, 0.437, 0.6519]], "relaxed_in": "r²SCAN", "starting_structure": "a calculated one from the Materials Project"}, "values": {"largest_r_pm_per_V": null, "largest_n3r_pm_per_V": null, "largest_n3r_over_the_permittivity_along_the_field_pm_per_V": null}, "ground_state": {"method": "r²SCAN", "program": "dft", "energy_above_hull_meV_per_atom": 22, "magnetic_order": "none"}, "notes_on_the_results": {"notes": ["This run failed a check, so its figures are only in these notes, as calculated, and aren't given as values. The clamped permittivity, which follows the same vibrations, rests on a polar vibration so soft, at 41 cm⁻¹, that a small error in the forces would change it by more than a fifth. That vibration's kinetic energy is 61% Nb, 20% O and 19% Ba.", "The electrons' response keeps r²SCAN's own gap, which is about 3.2 eV on its k-mesh, though a mesh can miss the band edges. The cell is clamped, as above its acoustic resonances, so the part that a piezoelectric strain adds is left out.", "r in pm/V, with its electrons' and its ions' parts in brackets, and x along a and z along c: r₄₁ = −5.03 (0.00, −5.03), and symmetry gives the rest.", "The largest coefficient for any polarisation of the light and direction of the field is 5.03 pm/V, for light polarised at θ = 45° from z, at any φ, and a field at θ = 90° and at the light's φ plus 90°. The clamped permittivity along that field is 136.", "Of that coefficient, taken as positive, the electrons give 0.00 pm/V and the ions +5.03. The ions' largest part comes from the vibration at 80 cm⁻¹ (+4.96 pm/V, with its kinetic energy 55% on Nb, 27% on Ba and 18% on O).", "The electrons' refractive index n at low frequency is 2.364 for light polarised across c and 2.444 along it. A field E changes the refractive index n by −n³rE/2.", "The product n³r reaches 69.9 pm/V, for about the same light and field as r.", "The ratio of n³r to the clamped permittivity along the field reaches 0.51 pm/V, for about the same light and field as r.", "The remaining notes are on the crystal's structure and ground state.", "In a separate calculation of its elastic constants at 0 K, a strain lowered the structure's energy, so it came out mechanically unstable. These values are for it undistorted."]}, "run_times": {"this_property": ["r²SCAN DFPT Raman tensors and χ⁽²⁾ with their ground state (32 atoms, 18 k-points, 75-point k-mesh for the density and further k-points of its own for the field's response): 3.3 min on 16 vCPUs (AMD EPYC).", "r²SCAN DFPT Γ-point phonons, permittivity and Born charges with their ground state (32 atoms, 32 k-points, further k-points of its own for the field's response): 1.8 min on 16 vCPUs (AMD EPYC).", "r²SCAN DFPT Γ-point phonons with their ground state (32 atoms, 108 k-points): 6.5 min on 16 vCPUs (AMD EPYC).", "Together these used 3.1 vCPU-hours."]}}